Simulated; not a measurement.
{"formula": "PbSe3", "space_group": "P2_1/m", "property": "band gap under pressure", "method": {"name": "r²SCAN+rVV10, from cells of slightly less and more volume with the shape and atoms relaxed, at 0 K", "program": "dft", "known_error": "In our tests of r²SCAN on nine mostly stiff crystals without moments, the gap's dE/d ln V was on average 1.0 eV from the measured one and its dE/dP 7 meV per GPa, though a soft crystal's error per GPa can be many times that."}, "notes": ["Its molecules, chains or layers are only weakly bound to one another, so the modulus, and any slope per GPa, is rough.", "The slopes leave out spin–orbit coupling, which can change them.", "The remaining notes are on the crystal's structure and ground state.", "Without spin–orbit coupling, the gap in r²SCAN+rVV10 of a compound of Pb, Bi or Po can be far wider than the real one, as it is in PbTe and Bi₂Te₃."], "caution": "The crystal's structure or ground state is in some doubt; see the notes after the results.", "values": {"gap_slope_with_pressure_meV_per_GPa": -82.4, "gap_slope_with_log_volume_eV": 1.52, "least_direct_gap_slope_with_log_volume_eV": 1.81, "hydrostatic_bulk_modulus_GPa": 18.4}, "structure": {"cell": {"a": 6.066, "b": 4.195, "c": 9.632, "beta": 105.53}, "sites": [["Pb", "2e", 0.2191, 0.25, 0.4126], ["Se", "2e", 0.6929, 0.25, 0.3772], ["Se", "2e", 0.7371, 0.25, -0.0548], ["Se", "2e", 1.0277, 0.25, 0.8506]], "relaxed_in": "r²SCAN+rVV10", "starting_structure": "a calculated one from the Alexandria database"}, "ground_state": {"method": "r²SCAN+rVV10", "program": "dft", "energy_above_hull_meV_per_atom": 93, "band_gap_eV": 0.3, "band_gap_with_spin_orbit_eV": 0.25, "magnetic_order": "none"}, "notes_on_the_results": {"notes": ["With 1% less and more volume (steps of 0.01 in ln V), and the shape and atoms relaxed, the pressure changes by +0.19 and −0.18 GPa, which is a bulk modulus of 18.4 GPa. Each 1% of volume changes a by 0.26%, b by 0.09% and c by 0.51%, and the angles too.", "The r²SCAN+rVV10 gap changes by −15 meV when squeezed and by +16 meV when stretched, so dE/d ln V is 1.52 eV and dE/dP is −82.4 meV per GPa.", "The least direct gap changes by −18 meV when squeezed and by +19 meV when stretched, so its dE/d ln V is 1.81 eV and its dE/dP is −98.1 meV per GPa.", "The remaining notes are on the crystal's structure and ground state.", "The crystal's relaxation moved far from the starting structure."]}, "run_times": {"this_property": ["r²SCAN+rVV10 relaxation in a fixed cell, 9 runs (8 atoms, 168 k-points): from 9 s (1 step) to 36 s (7 steps) on 16 vCPUs (AMD EPYC), summing to 2.7 min.", "r²SCAN+rVV10 single point with band energies, 3 runs (8 atoms, 100 k-points, bands at 47 k-points): 6 to 8 s each on 16 vCPUs (AMD EPYC), summing to 21 s.", "Together these used 49 vCPU-minutes."]}}